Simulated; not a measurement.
{"formula": "Ca3USc2As6", "space_group": "C2/m", "property": "band gap", "method": {"name": "HSE06, without phonons or spin–orbit coupling, but for the values that name the coupling", "program": "dft", "known_error": "In our three tests on gaps that end in an empty f level, HSE06 without spin–orbit coupling lay 0 to 1.1 eV above the measured optical gap."}, "notes": ["The change that spin–orbit coupling makes to the gap is from HSE06 made self-consistent with it.", "Coordinates of k are in the reciprocal axes of the conventional cell."], "values": {"band_gap_eV": 1.38, "gap_type": "indirect", "valence_top_at": "Γ", "conduction_bottom_at": "zone-boundary point k = (0, 1, 0.5)", "least_direct_gap_eV": 1.48, "least_direct_gap_at": "zone-boundary point k = (0.5, 0.5, −0.5)", "band_gap_with_spin_orbit_eV": 0.98, "least_direct_gap_with_spin_orbit_eV": 1.4}, "structure": {"cell": {"a": 6.987, "b": 12.097, "c": 7.165, "beta": 108.91}, "sites": [["Ca", "2a", 0, 0, 0], ["Ca", "4g", 0, 0.3318, 0], ["U", "2d", 0, 0.5, 0.5], ["Sc", "4h", 0, 0.1663, 0.5], ["As", "4i", 0.2453, 0, 0.7227], ["As", "8j", 0.2392, 0.3352, 0.7239]], "relaxed_in": "r²SCAN", "starting_structure": "a calculated one from the Alexandria database"}, "ground_state": {"method": "r²SCAN", "program": "dft", "energy_above_hull_meV_per_atom": 36, "band_gap_eV": 0.71, "band_gap_with_spin_orbit_eV": 0.56, "magnetic_order": "none"}, "notes_on_the_results": {"notes": ["The coupling changes the ground state's gap by at most a third, and on average narrows its direct gaps by under a third of the least one, so the bands are taken not to be inverted by it."]}, "run_times": {"this_property": ["HSE06 single point with band energies, 3 runs (12 atoms): from 91 s (18 k-points, bands at 7 k-points) to 5.5 min (63 k-points, bands at 8 k-points) on 16 vCPUs (AMD EPYC), summing to 8.9 min.", "HSE06+SOC single point with band energies, 2 runs (12 atoms, 36 k-points, bands at 1 k-point): 9.0 to 9.7 min each on 32 vCPUs (AMD EPYC).", "Together these used 12 vCPU-hours."]}}